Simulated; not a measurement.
{"formula": "GdYO3", "space_group": "Pnma", "property": "refractive index and optical absorption", "method": {"name": "r²SCAN by independent particles, moved to HSE06's gap, without excitons, local fields, phonons or spin–orbit coupling", "program": "dft", "known_error": "We have no test on magnets, and in our tests on 54 other crystals with direct gaps over 1.2 eV, it missed the refractive index measured below the gap by 3% on average."}, "notes": ["In a magnet one shift for all transitions is crude, and those within an ion's own shell, which colour many such crystals, are missing. r²SCAN misplaces the f levels of Gd, so the transitions from or to them are unreliable.", "The onsets share the error of HSE06's gap. In our tests on 19 crystals other than halides to which it gave over 6 eV, HSE06 missed the measured gap, mostly an edge of absorption, by 0.65 eV on average, and was usually too narrow.", "The remaining notes are on the crystal's structure and ground state.", "The gap in r²SCAN is typically 20 to 30% too narrow, by our tests.", "r²SCAN can choose the wrong magnetic order, or give one to a crystal that really has none."], "caution": "The crystal's structure or ground state is in some doubt; see the notes after the results.", "structure": {"cell": {"a": 5.955, "b": 8.471, "c": 5.694}, "sites": [["Gd", "4c", 0.0531, 0.25, 0.4785], ["Y", "4a", 0, 0, 0], ["O", "4c", 0.4221, 0.25, 0.6492], ["O", "8d", 0.1911, 0.5802, 0.688]], "relaxed_in": "r²SCAN", "starting_structure": "a guess, made by putting other elements into another crystal's structure, and relaxing or resizing it with learned potentials"}, "values": {"refractive_index_at_long_wavelengths": 1.97, "electronic_permittivity": 3.86, "refractive_index_at_589_nm": 2.0, "refractive_index_at_589_nm_by_polarisation": {"along a": 2.01, "along b": 1.96, "along c": 2.02}, "birefringence_at_long_wavelengths": 0.055, "birefringence_at_589_nm": 0.058, "abbe_number": 46, "onset_of_direct_absorption_at_1_per_μm_eV": 6.19, "onset_above_band_gap_eV": 0.03, "onset_of_direct_absorption_at_10_per_μm_eV": 6.31, "direct_absorption_at_589_nm_per_μm": 0, "efficiency_of_an_ideal_solar_cell_0.5_μm_thick_by_direct_absorption_percent": 0.0}, "ground_state": {"method": "r²SCAN", "program": "dft", "energy_above_hull_meV_per_atom": 76, "magnetic_order": "antiferromagnetic"}, "notes_on_the_results": {"notes": ["Every transition is moved up by 1.37 eV, which makes the least direct gap 6.16 eV, as in HSE06. That is also its band gap.", "The transition across r²SCAN's least direct gap, at Γ, is weak: its Kane energy 2|p|²/m is 0.60 eV, as a mean over polarisations (0.32 along a, 1.5 along b and 0.00 along c). That is summed over the 2 transitions within about 0.03 eV of the lowest. The first transition at that point whose mean Kane energy is 1 eV or more lies 0.88 eV higher.", "The polarisations' onsets lie close together: their spread, from where one reaches 1 per μm to where all do, is 0.08 eV.", "Up to 13 eV, the mean ε₂, smoothed, has peaks of 2.0 at 6.6 eV and 6.6 at 8.9 eV.", "The remaining notes are on the crystal's structure and ground state.", "Another structure of this formula, one built by analogy with a form of GdErO₃, in space group C2, lies 73 meV per atom below the crystal."]}, "run_times": {"this_property": ["HSE06 single point with band energies (20 atoms, 24 k-points, bands at 6 k-points, spin-polarised): 3.0 min on 16 vCPUs (AMD EPYC).", "r²SCAN single point with independent-particle optics, 2 runs (20 atoms, 150 k-points, spin-polarised): 94 s (1 k-point for the optics, 107 empty bands) and 15 min (130 empty bands) on 16 vCPUs (AMD EPYC).", "Together these used 5.2 vCPU-hours."]}}